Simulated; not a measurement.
{"formula": "Sr5(AsO4)3F", "space_group": "P6_3/m", "property": "electric field gradients and quadrupole couplings", "method": {"name": "r²SCAN", "program": "dft", "known_error": "In our tests on 74 crystals, 83 quadrupole couplings of various elements lay typically 10% from the measured ones, and within 25% four times in five, though small ones can be far off."}, "notes": ["The gradients are for atoms at rest. Vzz is the tensor's principal value of largest size. A coupling is the size of eQVzz/h, for the isotope's tabulated quadrupole moment Q (Stone, IAEA, INDC(NDS)-0833, 2021). A site's number counts its element's sites in the structure's order.", "The remaining notes are on the crystal's structure and ground state.", "The gap in r²SCAN is typically 20 to 30% too narrow, by our tests."], "caution": "Some of these results are doubtful; see the notes after them.", "values": {"sites": {"Sr1": {"Vzz_1e21_V_per_m2": -5.36, "asymmetry": 0.0, "isotope": "87Sr", "quadrupole_coupling_size_MHz": 39.5, "highest_NQR_line_MHz": 6.58}, "Sr2": {"Vzz_1e21_V_per_m2": 3.53, "asymmetry": 0.87, "isotope": "87Sr", "quadrupole_coupling_size_MHz": 26.1, "highest_NQR_line_MHz": 4.07}, "As": {"Vzz_1e21_V_per_m2": 0.57, "asymmetry": 0.43, "Vzz_axis": "at right angles to c", "isotope": "75As", "quadrupole_coupling_size_MHz": 4.27, "highest_NQR_line_MHz": 2.2}, "O1": {"Vzz_1e21_V_per_m2": 12.1, "asymmetry": 0.11, "isotope": "17O", "quadrupole_coupling_size_MHz": 7.52, "highest_NQR_line_MHz": 2.25}, "O2": {"Vzz_1e21_V_per_m2": 11.6, "asymmetry": 0.02, "isotope": "17O", "quadrupole_coupling_size_MHz": 7.19, "highest_NQR_line_MHz": 2.16}, "O3": {"Vzz_1e21_V_per_m2": 11.8, "asymmetry": 0.14, "isotope": "17O", "quadrupole_coupling_size_MHz": 7.3, "highest_NQR_line_MHz": 2.18}, "F": {"Vzz_1e21_V_per_m2": -1.1, "asymmetry": 0.0}}}, "structure": {"cell": {"a": 10, "c": 7.423}, "sites": [["Sr", "4f", "1/3", "2/3", 0.0008], ["Sr", "6h", 0.0104, 0.25, 0.25], ["As", "6h", 0.3997, 0.3684, 0.25], ["O", "6h", 0.1624, 0.6776, 0.25], ["O", "6h", 0.5299, 0.1251, 0.25], ["O", "12i", 0.0914, 0.3433, 0.5675], ["F", "2a", 0, 0, 0.25]], "relaxed_in": "r²SCAN", "starting_structure": "a measured one from the Crystallography Open Database"}, "ground_state": {"method": "r²SCAN", "program": "dft", "energy_above_hull_meV_per_atom": 0, "magnetic_order": "none"}, "notes_on_the_results": {"notes": ["By Löwdin's projections, As's p orbital along the axis of Vzz holds 0.69 electrons, and the two across it 0.67 each on average. These counts move charge from anions to cations, so they compare only between sites with like neighbours, and to about 0.03 electron. In our tests an imbalance of under 0.2 electron followed the gradient poorly.", "Where the asymmetry is near 1, Vzz's sign and axis say little."]}, "run_times": {"this_property": ["r²SCAN single point with electric field gradients (42 atoms, 80 k-points): 10 s on 16 vCPUs (AMD EPYC).", "r²SCAN single point (42 atoms, 80 k-points): 18 s on 16 vCPUs (AMD EPYC).", "Together these used 7.5 vCPU-minutes."]}}